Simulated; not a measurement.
{"material": "VAu₂ on GaAs(001)", "family": "metallic compounds on III–V and II–VI semiconductors", "design": {"semiconductor": "GaAs", "face": "(001)", "contact": "VAu2"}, "name": "VAu₂ on GaAs(001)", "semiconductor": "GaAs", "semiconductor_face": "(001)", "contact": "VAu2", "contact_structure": "relaxed from COD 1510476", "contact_space_group": "Cmcm", "spin": "none, so any magnetic order is left out", "terminating_element": null, "segregated_element": null, "method": "Periodic cells of alternating semiconductor and contact, each with two interfaces and its own orientation of the contact, which takes the strain. The learned potential PET-MAD chose each cell's endings and arrangement. Our DFT code then relaxed all but the semiconductor's middle in r²SCAN (PAW, 480 eV). A barrier joins r²SCAN's Fermi level to the bulk's HSE06 band edges through the electrostatic potential in that middle, with spin–orbit coupling in the valence edge. It and the interface energy are means of the cell's two interfaces. The interface energy is against the bulk semiconductor and the strained contact, whose strain energy is the learned potential's, at the chemical potentials given, and against the pure element for any added atoms. A relaxation has settled once its forces are under 0.12 eV/Å and the next step promises under 0.03 eV, or once they are under 0.35 eV/Å and two steps have gained under 0.03 eV.", "check_against_measurements": {"summary": "This method failed its comparison with measurements on such contacts. Against 47 published barriers of cleanly laid contacts on III–V crystals, nearly all pure metals and two on an antimony-covered face, it was 0.30 eV off (root mean square), and 0.19 eV too low on average. The difference between two contacts on one crystal was 0.22 eV off, which is worse than the 0.17 eV of predicting none, though the difference between two semiconductors under one metal did beat that. These compounds, the ordered alloys and interface energies are unchecked. So these values are this method's, and aren't known to be a real contact's.", "properties": {}}, "notes": ["arsenic's chemical potential is against its layers as r²SCAN relaxed them, which lie much further apart than in grey arsenic", "every interface is clean and at 0 K; the search lets the outer 3 to 4 Å of each crystal mix, which for a reactive metal can take up most or all of the contact, as that may be only 11 Å thick", "the search is short and can miss the lowest arrangement, and the barriers have no image lowering or band bending", "the k-mesh is shifted to leave out the zone's centre, so states at a band's very edge aren't sampled; a negative barrier means that the Fermi level lies in the band, and its size is rough", "VASP supplied the band edges' small steps from the k-mesh to the true extrema, and the spin–orbit shift"], "electron_barrier_eV": 0.7, "hole_barrier_eV": 0.53, "hse06_band_gap_eV": 1.23, "interface_energy_J_per_m2": 0.78, "values_are": "means over the cells", "cells_without_a_result": 1, "barrier_standard_error_eV": 0.11, "barrier_standard_error_is": "from the difference between a cell's two interfaces", "chemical_potentials_against_the_elements_eV": {"Ga": -0.45, "As": -0.45, "V": 0.02, "Au": 0.02}, "cells": [{"contact_face": "(010)", "contact_strains_percent": [6.6, -3.4], "area_angstrom2": 80.4, "formula": "As43Au45Ga45V20", "electron_barrier_eV": 0.63, "hole_barrier_eV": 0.59, "interface_energy_J_per_m2": 0.94, "rough_electron_barriers_at_the_semiconductors_upper_and_lower_faces_from_the_field_in_its_middle_eV": [0.73, 0.53], "k_mesh": [4, 4, 1], "largest_force_eV_per_angstrom": 0.101, "relaxation_settled": true, "thickest_mixed_layer_angstrom": 0.2, "contact_atoms": 65, "contact_atoms_over_3.6_angstrom_from_the_semiconductors": 42, "structure_from_the_learned_potential": {"lattice_angstrom": [[4.01, 8.019, 0.0], [-8.019, 4.01, 0.0], [-2.303, -2.89, 38.627]], "species": ["V", "V", "Au", "Au", "Au", "Au", "Au", "V", "Au", "Au", "Au", "V", "Au", "Au", "Au", "V", "As", "Au", "As", "As", "Ga", "Ga", "Ga", "Ga", "Ga", "As", "As", "As", "As", "As", "Ga", "Ga", "Ga", "Ga", "Ga", "As", "As", "As", "As", "As", "Ga", "Ga", "Ga", "Ga", "Ga", "As", "As", "As", "As", "As", "Ga", "Ga", "Ga", "Ga", "Ga", "As", "As", "As", "As", "As", "Ga", "Ga", "Ga", "Ga", "Ga", "As", "As", "As", "As", "As", "Ga", "Ga", "Ga", "Ga", "Ga", "As", "As", "As", "As", "As", "Ga", "Ga", "Ga", "Ga", "Ga", "As", "As", "As", "As", "As", "Ga", "Ga", "Ga", "Ga", "Ga", "As", "As", "As", "As", "As", "Ga", "Ga", "Ga", "Ga", "Au", "Ga", "Au", "Au", "V", "V", "Au", "Au", "Au", "Au", "Au", "V", "Au", "V", "Au", "Au", "V", "Au", "Au", "Au", "Au", "Au", "Au", "V", "V", "V", "V", "Au", "Au", "Au", "Au", "Au", "Au", "Au", "Au", "V", "V", "V", "V", "Au", "Au", "Au", "Au", "Au", "Au", "Au", "Au", "V", "V"], "cartesian_positions_angstrom": [[-0.274, 7.076, -14.433], [-4.244, 9.24, -14.392], [-5.643, 6.236, -14.245], [-2.798, 1.936, -14.172], [-6.942, 3.792, -14.046], [-1.593, 4.436, -14.022], [1.169, 4.81, -13.897], [-0.203, 2.132, -13.75], [-2.893, 6.888, -13.581], [2.297, 7.464, -13.604], [-1.579, 9.379, -13.533], [-4.253, 4.055, -13.258], [-5.055, 7.96, -11.997], [-0.072, 7.595, -11.735], [-3.904, 10.433, -11.696], [-5.729, 3.996, -11.625], [-3.973, 2.211, -11.421], [-0.054, 4.934, -11.44], [-3.921, 5.726, -11.349], [-0.048, 2.299, -11.336], [2.036, 5.933, -10.236], [-1.831, 5.941, -9.972], [-2.17, 10.036, -9.93], [-2.008, 2.031, -9.857], [-6.063, 6.079, -9.842], [1.988, 7.932, -8.644], [-2.002, 7.996, -8.59], [-5.987, 8.093, -8.496], [-6.011, 4.022, -8.472], [-2.007, 4.017, -8.43], [0.021, 8.016, -7.152], [3.949, 8.01, -7.126], [-3.986, 8.012, -7.094], [0.019, 3.999, -7.053], [-4.004, 4.017, -7.033], [-4.009, 1.979, -5.685], [-4.008, 6.027, -5.66], [-4.005, 10.024, -5.691], [-0.004, 1.981, -5.677], [0.0, 6.03, -5.687], [2.005, 6.015, -4.253], [-2.005, 2.005, -4.253], [-2.005, 6.015, -4.253], [-2.005, 10.024, -4.253], [-6.015, 6.015, -4.253], [2.005, 8.019, -2.835], [-2.005, 4.01, -2.835], [-2.005, 8.019, -2.835], [-6.015, 4.01, -2.835], [2.005, 4.01, -2.835], [-4.01, 8.019, -1.418], [4.01, 8.019, -1.418], [0.0, 4.01, -1.418], [0.0, 8.019, -1.418], [-4.01, 4.01, -1.418], [-4.01, 10.024, 0.0], [0.0, 2.005, 0.0], [0.0, 6.015, 0.0], [-4.01, 2.005, 0.0], [-4.01, 6.015, 0.0], [-2.005, 6.015, 1.418], [-2.005, 10.024, 1.418], [-6.015, 6.015, 1.418], [2.005, 6.015, 1.418], [-2.005, 2.005, 1.418], [-2.005, 8.019, 2.835], [-6.015, 4.01, 2.835], [2.005, 4.01, 2.835], [2.005, 8.019, 2.835], [-2.005, 4.01, 2.835], [0.0, 4.01, 4.253], [0.0, 8.019, 4.253], [-4.01, 4.01, 4.253], [-4.01, 8.019, 4.253], [0.0, 0.0, 4.253], [0.002, 6.017, 5.683], [-4.015, 2.003, 5.673], [-4.006, 6.014, 5.664], [-4.023, 10.028, 5.671], [0.008, 2.001, 5.668], [-1.999, 1.995, 7.078], [-6.001, 6.015, 7.087], [-2.022, 10.036, 7.085], [-2.012, 6.013, 7.094], [2.004, 6.029, 7.116], [-2.03, 3.985, 8.481], [-5.998, 8.013, 8.502], [-1.998, 8.037, 8.506], [-6.048, 4.015, 8.523], [2.016, 8.041, 8.56], [-0.006, 3.964, 9.858], [-4.042, 3.934, 9.906], [-3.996, 8.064, 9.926], [-0.014, 8.076, 9.949], [-8.009, 4.04, 10.017], [-3.828, 5.969, 11.221], [0.024, 5.994, 11.255], [-0.107, 2.091, 11.431], [-3.994, 10.035, 11.44], [-0.069, 10.015, 11.471], [-1.892, 5.432, 12.629], [1.934, 5.927, 12.75], [-2.084, 2.662, 12.794], [-2.048, 9.917, 12.994], [1.168, 3.352, 13.21], [-5.045, 5.737, 13.267], [-1.319, 6.94, 14.638], [-3.815, 11.491, 14.673], [-0.036, 9.397, 14.783], [-2.441, 4.283, 14.807], [-5.073, 8.835, 14.812], [-5.092, 3.858, 14.926], [1.451, 7.227, 14.945], [-1.279, 1.881, 15.156], [-3.911, 6.45, 15.443], [-2.33, 9.304, 15.5], [0.072, 4.447, 15.448], [-0.492, 8.439, 16.828], [-7.174, 4.977, 16.988], [-3.224, 2.935, 17.048], [-4.424, 10.237, 16.999], [-5.887, 7.53, 17.195], [-1.868, 5.515, 17.198], [2.156, 8.52, 17.68], [0.896, 6.071, 17.695], [-1.888, 10.62, 17.796], [-3.108, 8.01, 17.796], [-4.559, 5.206, 17.897], [-0.544, 3.174, 17.809], [-6.56, 6.17, 19.382], [-2.541, 4.205, 19.422], [-5.145, 8.999, 19.532], [-1.152, 6.966, 19.565], [-3.899, 11.54, 19.559], [0.122, 9.509, 19.516], [-3.908, 6.498, 20.163], [0.132, 4.505, 20.083], [-5.172, 3.95, 20.22], [-1.161, 1.951, 20.151], [-2.516, 9.249, 20.36], [1.47, 7.229, 20.253], [-4.513, 10.221, 21.864], [-0.518, 8.246, 21.871], [-7.152, 4.984, 21.982], [-3.174, 2.928, 21.939], [-5.841, 7.554, 21.933], [-1.9, 5.536, 21.953], [-1.863, 10.522, 22.656], [2.116, 8.501, 22.495], [-3.157, 7.976, 22.674], [0.837, 5.917, 22.551], [-4.511, 5.246, 22.768], [-0.472, 3.311, 22.589]]}, "structure_relaxed_in_r2scan": {"lattice_angstrom": [[4.01, 8.019, 0.0], [-8.019, 4.01, 0.0], [-3.108, -2.524, 38.413]], "species": ["V", "V", "Au", "Au", "Au", "Au", "Au", "V", "Au", "Au", "Au", "V", "Au", "Au", "Au", "V", "As", "Au", "As", "As", "Ga", "Ga", "Ga", "Ga", "Ga", "As", "As", "As", "As", "As", "Ga", "Ga", "Ga", "Ga", "Ga", "As", "As", "As", "As", "As", "Ga", "Ga", "Ga", "Ga", "Ga", "As", "As", "As", "As", "As", "Ga", "Ga", "Ga", "Ga", "Ga", "As", "As", "As", "As", "As", "Ga", "Ga", "Ga", "Ga", "Ga", "As", "As", "As", "As", "As", "Ga", "Ga", "Ga", "Ga", "Ga", "As", "As", "As", "As", "As", "Ga", "Ga", "Ga", "Ga", "Ga", "As", "As", "As", "As", "As", "Ga", "Ga", "Ga", "Ga", "Ga", "As", "As", "As", "As", "As", "Ga", "Ga", "Ga", "Ga", "Au", "Ga", "Au", "Au", "V", "V", "Au", "Au", "Au", "Au", "Au", "V", "Au", "V", "Au", "Au", "V", "Au", "Au", "Au", "Au", "Au", "Au", "V", "V", "V", "V", "Au", "Au", "Au", "Au", "Au", "Au", "Au", "Au", "V", "V", "V", "V", "Au", "Au", "Au", "Au", "Au", "Au", "Au", "Au", "V", "V"], "cartesian_positions_angstrom": [[-0.438, 7.101, -14.218], [-4.389, 9.36, -14.356], [-5.637, 6.269, -14.256], [-2.789, 2.006, -13.916], [-6.91, 3.845, -13.948], [-1.618, 4.512, -13.88], [1.08, 4.846, -14.027], [-0.199, 2.19, -13.727], [-3.014, 6.951, -13.588], [2.266, 7.512, -13.683], [-1.658, 9.422, -13.542], [-4.297, 4.14, -13.127], [-5.204, 8.034, -12.021], [-0.092, 7.648, -11.613], [-3.962, 10.502, -11.679], [-5.813, 4.072, -11.459], [-4.029, 2.217, -11.412], [0.007, 4.96, -11.453], [-3.949, 5.859, -11.328], [-0.024, 2.306, -11.305], [2.055, 5.925, -10.17], [-1.82, 5.967, -10.004], [-2.229, 9.999, -9.93], [-2.01, 2.055, -9.886], [-6.05, 6.132, -9.794], [1.977, 7.957, -8.636], [-2.014, 7.989, -8.56], [-5.985, 8.111, -8.426], [-6.01, 4.019, -8.487], [-2.006, 4.036, -8.446], [0.01, 8.026, -7.14], [3.95, 8.018, -7.142], [-3.979, 8.009, -7.052], [0.004, 4.009, -7.044], [-4.003, 4.012, -7.06], [-4.01, 1.992, -5.68], [-4.006, 6.009, -5.65], [-4.004, 10.04, -5.679], [-0.006, 1.983, -5.675], [-0.004, 6.037, -5.675], [2.005, 6.015, -4.253], [-2.005, 2.005, -4.253], [-2.005, 6.015, -4.253], [-2.005, 10.024, -4.253], [-6.015, 6.015, -4.253], [2.005, 8.019, -2.835], [-2.005, 4.01, -2.835], [-2.005, 8.019, -2.835], [-6.015, 4.01, -2.835], [2.005, 4.01, -2.835], [-4.01, 8.019, -1.418], [4.01, 8.019, -1.418], [0.0, 4.01, -1.418], [0.0, 8.019, -1.418], [-4.01, 4.01, -1.418], [-4.01, 10.024, 0.0], [0.0, 2.005, 0.0], [0.0, 6.015, 0.0], [-4.01, 2.005, 0.0], [-4.01, 6.015, 0.0], [-2.005, 6.015, 1.418], [-2.005, 10.024, 1.418], [-6.015, 6.015, 1.418], [2.005, 6.015, 1.418], [-2.005, 2.005, 1.418], [-2.005, 8.019, 2.835], [-6.015, 4.01, 2.835], [2.005, 4.01, 2.835], [2.005, 8.019, 2.835], [-2.005, 4.01, 2.835], [0.0, 4.01, 4.253], [0.0, 8.019, 4.253], [-4.01, 4.01, 4.253], [-4.01, 8.019, 4.253], [0.0, 0.0, 4.253], [0.004, 6.016, 5.677], [-4.014, 2.003, 5.668], [-4.003, 6.014, 5.658], [-4.023, 10.028, 5.669], [0.008, 2.002, 5.666], [-2.0, 1.992, 7.075], [-5.998, 6.01, 7.077], [-2.02, 10.034, 7.081], [-2.009, 6.018, 7.085], [2.005, 6.029, 7.114], [-2.021, 3.994, 8.462], [-5.989, 8.007, 8.489], [-2.002, 8.036, 8.495], [-6.048, 4.016, 8.507], [2.021, 8.038, 8.544], [0.002, 3.968, 9.853], [-4.032, 3.94, 9.881], [-3.994, 8.056, 9.926], [-0.012, 8.066, 9.934], [-8.007, 4.056, 10.002], [-3.815, 5.96, 11.221], [0.028, 5.998, 11.249], [-0.138, 2.088, 11.421], [-3.953, 10.043, 11.396], [-0.081, 10.024, 11.419], [-1.874, 5.459, 12.679], [1.99, 5.94, 12.708], [-2.128, 2.663, 12.797], [-2.03, 9.899, 12.988], [1.268, 3.383, 13.059], [-5.048, 5.65, 13.268], [-1.313, 6.94, 14.718], [-3.88, 11.488, 14.69], [-0.127, 9.402, 14.89], [-2.535, 4.241, 14.834], [-5.136, 8.843, 14.82], [-5.18, 3.857, 15.04], [1.416, 7.262, 14.851], [-1.311, 1.877, 15.134], [-3.92, 6.455, 15.404], [-2.372, 9.346, 15.48], [0.018, 4.391, 15.307], [-0.595, 8.439, 16.971], [-7.203, 4.968, 16.995], [-3.231, 2.919, 17.151], [-4.505, 10.237, 17.042], [-5.923, 7.492, 17.162], [-1.913, 5.456, 17.259], [2.058, 8.505, 17.537], [0.78, 6.054, 17.476], [-1.951, 10.65, 17.753], [-3.212, 7.984, 17.715], [-4.532, 5.148, 17.828], [-0.468, 3.124, 17.669], [-6.966, 6.376, 19.368], [-2.987, 4.448, 19.503], [-5.339, 9.074, 19.433], [-1.4, 7.068, 19.665], [-4.122, 11.638, 19.494], [-0.118, 9.582, 19.617], [-4.272, 6.661, 20.096], [-0.186, 4.68, 19.857], [-5.541, 4.13, 20.136], [-1.507, 2.154, 19.937], [-2.694, 9.314, 20.214], [1.303, 7.234, 19.976], [-5.193, 10.5, 21.709], [-1.21, 8.536, 21.931], [-7.65, 5.209, 21.879], [-3.632, 3.18, 21.956], [-6.33, 7.781, 21.819], [-2.4, 5.786, 22.068], [-2.525, 10.784, 22.476], [1.485, 8.734, 22.149], [-3.775, 8.287, 22.522], [0.267, 6.206, 22.312], [-4.984, 5.423, 22.626], [-0.865, 3.522, 22.34]]}}, {"contact_face": "(001)", "contact_strains_percent": [-1.5, -4.6], "area_angstrom2": 96.5, "formula": "As42Au60Ga48V30", "electron_barrier_eV": 0.77, "hole_barrier_eV": 0.46, "interface_energy_J_per_m2": 0.42, "rough_electron_barriers_at_the_semiconductors_upper_and_lower_faces_from_the_field_in_its_middle_eV": [0.46, 1.07], "k_mesh": [4, 2, 1], "largest_force_eV_per_angstrom": 0.082, "relaxation_settled": true, "thickest_mixed_layer_angstrom": 0.0, "contact_atoms": 90, "contact_atoms_over_3.6_angstrom_from_the_semiconductors": 63, "structure_from_the_learned_potential": {"lattice_angstrom": [[-8.019, 0.0, 0.0], [-4.01, -12.029, 0.0], [1.991, -3.901, 36.683]], "species": ["Au", "Au", "Au", "Au", "Au", "Au", "Au", "Au", "Au", "Au", "V", "V", "V", "V", "V", "V", "V", "V", "V", "V", "Au", "Au", "Au", "Au", "Au", "Au", "Au", "Au", "Au", "Au", "Ga", "Ga", "Ga", "Ga", "Ga", "Ga", "As", "As", "As", "As", "As", "As", "Ga", "Ga", "Ga", "Ga", "Ga", "Ga", "As", "As", "As", "As", "As", "As", "Ga", "Ga", "Ga", "Ga", "Ga", "Ga", "As", "As", "As", "As", "As", "As", "Ga", "Ga", "Ga", "Ga", "Ga", "Ga", "As", "As", "As", "As", "As", "As", "Ga", "Ga", "Ga", "Ga", "Ga", "Ga", "As", "As", "As", "As", "As", "As", "Ga", "Ga", "Ga", "Ga", "Ga", "Ga", "As", "As", "As", "As", "As", "As", "Ga", "Ga", "Ga", "Ga", "Ga", "Ga", "As", "As", "As", "As", "As", "As", "Ga", "Ga", "Ga", "Ga", "Ga", "Ga", "Au", "Au", "Au", "Au", "Au", "Au", "Au", "Au", "Au", "Au", "V", "V", "V", "V", "V", "V", "V", "V", "V", "V", "Au", "Au", "Au", "Au", "Au", "Au", "Au", "Au", "Au", "Au", "Au", "Au", "Au", "Au", "Au", "Au", "Au", "Au", "Au", "Au", "V", "V", "V", "V", "V", "V", "V", "V", "V", "V", "Au", "Au", "Au", "Au", "Au", "Au", "Au", "Au", "Au", "Au"], "cartesian_positions_angstrom": [[-9.364, -8.669, -14.681], [-6.673, -8.67, -14.675], [-5.353, -1.47, -14.666], [-2.664, -1.47, -14.659], [-5.335, -11.076, -14.618], [-10.702, -11.076, -14.612], [-5.339, -6.251, -14.578], [-2.678, -6.25, -14.571], [-1.328, -3.847, -14.541], [-6.686, -3.848, -14.529], [-8.018, -11.145, -14.382], [-8.017, -6.307, -14.323], [-4.008, -3.899, -14.299], [-4.008, -8.71, -14.22], [-8.018, -1.506, -14.158], [-4.012, -0.346, -12.577], [-8.022, -7.553, -12.56], [-4.014, -5.246, -12.314], [-4.013, -10.064, -12.32], [-8.024, -2.788, -12.243], [-9.359, -10.068, -12.097], [-6.686, -10.069, -12.091], [-5.351, -2.86, -11.983], [-5.37, -7.686, -11.956], [-2.658, -7.69, -11.953], [-1.376, -0.428, -11.968], [-2.677, -2.862, -11.975], [-9.372, -5.274, -11.959], [-6.651, -0.428, -11.964], [-6.679, -5.274, -11.942], [-10.706, -10.007, -9.907], [-5.338, -10.013, -9.906], [-6.686, -2.124, -9.85], [-1.341, -2.122, -9.849], [-2.7, -5.922, -9.831], [-5.32, -5.928, -9.829], [-6.091, -0.022, -8.597], [-1.922, -0.024, -8.59], [-10.092, -7.998, -8.573], [-5.941, -8.004, -8.569], [-2.002, -4.016, -8.441], [-6.016, -4.019, -8.444], [-4.01, 0.001, -7.209], [-8.019, -8.035, -7.188], [-8.015, -0.019, -7.059], [-4.006, -8.008, -7.049], [-4.011, -3.923, -7.035], [-8.018, -4.101, -7.029], [-8.019, -6.093, -5.655], [-8.019, -2.041, -5.661], [-4.009, -5.981, -5.66], [-4.01, -1.932, -5.66], [-8.019, -10.036, -5.736], [-4.009, -10.029, -5.653], [-6.015, -10.024, -4.253], [-6.015, -6.015, -4.253], [-10.024, -10.024, -4.253], [-10.024, -6.015, -4.253], [-2.005, -2.005, -4.253], [-6.015, -2.005, -4.253], [-6.015, -8.019, -2.835], [-6.015, -4.01, -2.835], [-10.024, -8.019, -2.835], [-2.005, -4.01, -2.835], [-2.005, 0.0, -2.835], [-6.015, 0.0, -2.835], [-4.01, -12.029, -1.418], [-4.01, -8.019, -1.418], [-8.019, -12.029, -1.418], [-8.019, -8.019, -1.418], [-8.019, -4.01, -1.418], [-4.01, -4.01, -1.418], [-4.01, -10.024, 0.0], [-4.01, -6.015, 0.0], [-8.019, -10.024, 0.0], [-8.019, -6.015, 0.0], [-8.019, -2.005, 0.0], [-4.01, -2.005, 0.0], [-6.015, -2.005, 1.418], [-10.024, -10.024, 1.418], [-2.005, -2.005, 1.418], [-6.015, -10.024, 1.418], [-6.015, -6.015, 1.418], [-2.005, -6.015, 1.418], [-10.024, -12.029, 2.835], [-10.024, -8.019, 2.835], [-6.015, -12.029, 2.835], [-6.015, -8.019, 2.835], [-6.015, -4.01, 2.835], [-2.005, -4.01, 2.835], [-4.01, -4.01, 4.253], [-8.019, -12.029, 4.253], [-8.019, -4.01, 4.253], [-4.01, -12.029, 4.253], [-4.01, -8.019, 4.253], [-8.019, -8.019, 4.253], [-4.006, -2.009, 5.686], [-8.017, -10.019, 5.692], [-8.027, -2.01, 5.686], [-4.014, -10.019, 5.691], [-4.021, -6.016, 5.669], [-8.012, -6.016, 5.668], [-10.026, -6.013, 7.045], [-6.017, -1.983, 7.083], [-10.026, -9.976, 7.098], [-6.018, -6.031, 7.094], [-2.007, -2.036, 7.109], [-6.016, -10.044, 7.115], [-10.025, -11.989, 8.521], [-6.017, -3.994, 8.523], [-10.025, -7.955, 8.543], [-2.007, -4.065, 8.542], [-2.004, -0.042, 8.558], [-6.014, -8.034, 8.565], [-4.013, -7.68, 9.947], [-8.0, -4.248, 9.936], [-4.036, -4.253, 9.935], [-8.018, -7.692, 9.946], [-8.041, -12.001, 9.951], [-12.009, -11.994, 9.953], [-4.655, -5.975, 11.77], [-7.403, -5.974, 11.77], [-4.673, -10.757, 12.027], [-7.382, -10.758, 12.03], [-4.669, -1.185, 12.07], [-7.384, -1.185, 12.075], [-8.694, -3.546, 12.227], [-8.689, -8.407, 12.249], [-3.365, -8.409, 12.252], [-3.362, -3.549, 12.23], [-6.027, -3.654, 12.443], [-6.026, -8.469, 12.499], [-2.017, -1.234, 12.614], [-10.036, -10.892, 12.66], [-2.018, -6.075, 12.676], [-6.026, -4.879, 14.172], [-6.025, -9.646, 14.328], [-6.026, -0.055, 14.423], [-2.016, -2.435, 14.453], [-10.035, -7.26, 14.466], [-7.356, -7.288, 14.642], [-4.699, -7.289, 14.642], [-7.354, -2.51, 14.684], [-4.701, -2.51, 14.683], [-0.681, -0.08, 14.706], [-3.355, -0.081, 14.71], [-8.69, -4.907, 14.752], [-8.694, -9.716, 14.782], [-3.364, -4.907, 14.758], [-3.359, -9.716, 14.785], [-7.363, -9.197, 17.145], [-3.359, -6.809, 17.09], [-7.362, -4.393, 17.119], [-3.357, -1.99, 17.076], [-11.376, -11.607, 17.111], [-4.695, -9.196, 17.144], [-8.699, -6.808, 17.088], [-4.696, -4.392, 17.121], [-8.701, -1.989, 17.075], [-8.703, -11.607, 17.112], [-6.028, -11.669, 17.459], [-10.038, -9.274, 17.514], [-6.028, -6.858, 17.434], [-2.018, -4.467, 17.453], [-6.028, -2.064, 17.434], [-6.029, -8.155, 19.338], [-10.038, -5.774, 19.316], [-6.029, -3.365, 19.342], [-2.019, -0.942, 19.292], [-10.039, -10.578, 19.356], [-4.694, -10.634, 19.695], [-8.704, -8.228, 19.729], [-4.7, -5.834, 19.654], [-8.705, -3.425, 19.666], [-4.699, -1.025, 19.638], [-7.368, -10.635, 19.696], [-3.358, -8.227, 19.73], [-7.363, -5.834, 19.653], [-3.356, -3.424, 19.668], [-7.364, -1.024, 19.638]]}, "structure_relaxed_in_r2scan": {"lattice_angstrom": [[-8.019, 0.0, 0.0], [-4.01, -12.029, 0.0], [1.993, -4.182, 36.491]], "species": ["Au", "Au", "Au", "Au", "Au", "Au", "Au", "Au", "Au", "Au", "V", "V", "V", "V", "V", "V", "V", "V", "V", "V", "Au", "Au", "Au", "Au", "Au", "Au", "Au", "Au", "Au", "Au", "Ga", "Ga", "Ga", "Ga", "Ga", "Ga", "As", "As", "As", "As", "As", "As", "Ga", "Ga", "Ga", "Ga", "Ga", "Ga", "As", "As", "As", "As", "As", "As", "Ga", "Ga", "Ga", "Ga", "Ga", "Ga", "As", "As", "As", "As", "As", "As", "Ga", "Ga", "Ga", "Ga", "Ga", "Ga", "As", "As", "As", "As", "As", "As", "Ga", "Ga", "Ga", "Ga", "Ga", "Ga", "As", "As", "As", "As", "As", "As", "Ga", "Ga", "Ga", "Ga", "Ga", "Ga", "As", "As", "As", "As", "As", "As", "Ga", "Ga", "Ga", "Ga", "Ga", "Ga", "As", "As", "As", "As", "As", "As", "Ga", "Ga", "Ga", "Ga", "Ga", "Ga", "Au", "Au", "Au", "Au", "Au", "Au", "Au", "Au", "Au", "Au", "V", "V", "V", "V", "V", "V", "V", "V", "V", "V", "Au", "Au", "Au", "Au", "Au", "Au", "Au", "Au", "Au", "Au", "Au", "Au", "Au", "Au", "Au", "Au", "Au", "Au", "Au", "Au", "V", "V", "V", "V", "V", "V", "V", "V", "V", "V", "Au", "Au", "Au", "Au", "Au", "Au", "Au", "Au", "Au", "Au"], "cartesian_positions_angstrom": [[-9.363, -8.623, -14.647], [-6.679, -8.624, -14.646], [-5.345, -1.416, -14.62], [-2.675, -1.414, -14.617], [-5.331, -11.028, -14.585], [-10.709, -11.03, -14.582], [-5.336, -6.204, -14.555], [-2.686, -6.203, -14.554], [-1.329, -3.796, -14.514], [-6.694, -3.798, -14.51], [-8.021, -11.087, -14.445], [-8.021, -6.264, -14.398], [-4.011, -3.87, -14.255], [-4.011, -8.669, -14.264], [-8.021, -1.464, -14.195], [-4.011, -0.385, -12.536], [-8.02, -7.585, -12.549], [-4.01, -5.297, -12.287], [-4.01, -10.085, -12.301], [-8.019, -2.812, -12.208], [-9.355, -10.11, -12.147], [-6.685, -10.111, -12.146], [-5.35, -2.892, -12.024], [-5.362, -7.725, -11.984], [-2.658, -7.724, -11.985], [-1.362, -0.456, -11.986], [-2.67, -2.891, -12.025], [-9.358, -5.314, -12.025], [-6.657, -0.457, -11.986], [-6.682, -5.316, -12.022], [-10.681, -9.996, -9.928], [-5.358, -9.995, -9.928], [-6.658, -2.111, -9.874], [-1.362, -2.11, -9.875], [-2.678, -5.915, -9.874], [-5.341, -5.915, -9.873], [-6.094, -0.018, -8.576], [-1.925, -0.018, -8.576], [-10.098, -7.983, -8.558], [-5.941, -7.983, -8.558], [-2.001, -4.013, -8.437], [-6.02, -4.013, -8.436], [-4.01, 0.008, -7.211], [-8.02, -8.03, -7.194], [-8.019, -0.019, -7.048], [-4.01, -8.002, -7.039], [-4.01, -3.917, -7.036], [-8.02, -4.102, -7.031], [-8.02, -6.091, -5.654], [-8.02, -2.042, -5.656], [-4.01, -5.974, -5.656], [-4.01, -1.926, -5.659], [-8.02, -10.029, -5.734], [-4.01, -10.027, -5.646], [-6.015, -10.024, -4.253], [-6.015, -6.015, -4.253], [-10.024, -10.024, -4.253], [-10.024, -6.015, -4.253], [-2.005, -2.005, -4.253], [-6.015, -2.005, -4.253], [-6.015, -8.019, -2.835], [-6.015, -4.01, -2.835], [-10.024, -8.019, -2.835], [-2.005, -4.01, -2.835], [-2.005, 0.0, -2.835], [-6.015, 0.0, -2.835], [-4.01, -12.029, -1.418], [-4.01, -8.019, -1.418], [-8.019, -12.029, -1.418], [-8.019, -8.019, -1.418], [-8.019, -4.01, -1.418], [-4.01, -4.01, -1.418], [-4.01, -10.024, 0.0], [-4.01, -6.015, 0.0], [-8.019, -10.024, 0.0], [-8.019, -6.015, 0.0], [-8.019, -2.005, 0.0], [-4.01, -2.005, 0.0], [-6.015, -2.005, 1.418], [-10.024, -10.024, 1.418], [-2.005, -2.005, 1.418], [-6.015, -10.024, 1.418], [-6.015, -6.015, 1.418], [-2.005, -6.015, 1.418], [-10.024, -12.029, 2.835], [-10.024, -8.019, 2.835], [-6.015, -12.029, 2.835], [-6.015, -8.019, 2.835], [-6.015, -4.01, 2.835], [-2.005, -4.01, 2.835], [-4.01, -4.01, 4.253], [-8.019, -12.029, 4.253], [-8.019, -4.01, 4.253], [-4.01, -12.029, 4.253], [-4.01, -8.019, 4.253], [-8.019, -8.019, 4.253], [-4.011, -2.003, 5.678], [-8.021, -10.022, 5.687], [-8.019, -2.003, 5.678], [-4.009, -10.022, 5.687], [-4.027, -6.014, 5.672], [-8.001, -6.014, 5.671], [-10.023, -6.024, 7.041], [-6.015, -1.969, 7.089], [-10.025, -9.978, 7.105], [-6.016, -6.02, 7.122], [-2.005, -2.04, 7.085], [-6.016, -10.049, 7.103], [-10.026, -11.98, 8.535], [-6.014, -3.962, 8.524], [-10.022, -7.963, 8.534], [-2.005, -4.058, 8.502], [-2.007, -0.053, 8.531], [-6.013, -8.055, 8.553], [-4.013, -7.653, 9.934], [-8.02, -4.257, 9.916], [-4.008, -4.274, 9.916], [-8.011, -7.664, 9.938], [-8.019, -12.013, 9.959], [-12.034, -12.006, 9.959], [-4.654, -5.946, 11.762], [-7.398, -5.944, 11.758], [-4.669, -10.728, 12.039], [-7.384, -10.727, 12.034], [-4.675, -1.156, 12.089], [-7.378, -1.155, 12.088], [-8.691, -3.52, 12.22], [-8.69, -8.375, 12.249], [-3.362, -8.375, 12.246], [-3.369, -3.521, 12.224], [-6.03, -3.664, 12.397], [-6.027, -8.448, 12.462], [-2.018, -1.219, 12.554], [-10.036, -10.85, 12.64], [-2.018, -6.054, 12.717], [-6.025, -4.87, 14.191], [-6.03, -9.648, 14.369], [-6.027, -0.058, 14.464], [-2.019, -2.445, 14.485], [-10.034, -7.266, 14.526], [-7.354, -7.274, 14.574], [-4.697, -7.278, 14.573], [-7.353, -2.508, 14.642], [-4.705, -2.511, 14.647], [-0.686, -0.082, 14.64], [-3.35, -0.081, 14.639], [-8.697, -4.9, 14.728], [-8.698, -9.719, 14.75], [-3.357, -4.9, 14.731], [-3.358, -9.718, 14.745], [-7.353, -9.197, 17.088], [-3.362, -6.812, 17.031], [-7.353, -4.392, 17.064], [-3.351, -1.988, 17.018], [-11.374, -11.6, 17.041], [-4.708, -9.198, 17.084], [-8.696, -6.812, 17.03], [-4.706, -4.394, 17.065], [-8.706, -1.988, 17.017], [-8.706, -11.601, 17.04], [-6.03, -11.69, 17.339], [-10.042, -9.28, 17.374], [-6.03, -6.883, 17.341], [-2.02, -4.488, 17.34], [-6.031, -2.072, 17.288], [-6.028, -8.227, 19.31], [-10.036, -5.826, 19.222], [-6.027, -3.423, 19.275], [-2.017, -1.02, 19.232], [-10.037, -10.632, 19.273], [-4.696, -10.719, 19.558], [-8.709, -8.3, 19.575], [-4.703, -5.904, 19.528], [-8.704, -3.495, 19.528], [-4.704, -1.092, 19.485], [-7.36, -10.721, 19.559], [-3.349, -8.298, 19.578], [-7.353, -5.905, 19.53], [-3.351, -3.494, 19.53], [-7.352, -1.092, 19.488]]}}, {"contact_face": "(310)", "contact_strains_percent": [6.2, -3.4], "area_angstrom2": 80.4, "formula": "As37Au48Ga40V24", "electron_barrier_eV": 0.69, "hole_barrier_eV": 0.54, "interface_energy_J_per_m2": 0.98, "rough_electron_barriers_at_the_semiconductors_upper_and_lower_faces_from_the_field_in_its_middle_eV": [0.77, 0.61], "k_mesh": [4, 4, 1], "largest_force_eV_per_angstrom": 0.083, "relaxation_settled": true, "thickest_mixed_layer_angstrom": 0.0, "contact_atoms": 72, "contact_atoms_over_3.6_angstrom_from_the_semiconductors": 48, "structure_from_the_learned_potential": {"lattice_angstrom": [[4.01, 8.019, 0.0], [-8.019, 4.01, 0.0], [0.014, -4.096, 36.685]], "species": ["V", "V", "Au", "Au", "Au", "Au", "Au", "Au", "V", "V", "V", "Au", "Au", "V", "Au", "Au", "V", "V", "Au", "Au", "Au", "Au", "As", "As", "Ga", "Ga", "Ga", "Ga", "Ga", "As", "As", "As", "As", "As", "Ga", "Ga", "Ga", "Ga", "Ga", "As", "As", "As", "As", "As", "Ga", "Ga", "Ga", "Ga", "Ga", "As", "As", "As", "As", "As", "Ga", "Ga", "Ga", "Ga", "Ga", "As", "As", "As", "As", "As", "Ga", "Ga", "Ga", "Ga", "Ga", "As", "As", "As", "As", "As", "Ga", "Ga", "Ga", "Ga", "Ga", "As", "As", "As", "As", "As", "Ga", "Ga", "Ga", "Ga", "Ga", "As", "As", "As", "As", "As", "Ga", "Ga", "Ga", "Ga", "Ga", "V", "Au", "Au", "Au", "Au", "V", "V", "Au", "Au", "Au", "Au", "V", "Au", "V", "V", "Au", "Au", "Au", "Au", "Au", "V", "Au", "Au", "V", "Au", "Au", "Au", "Au", "V", "V", "V", "V", "Au", "Au", "Au", "Au", "Au", "Au", "Au", "Au", "V", "V", "V", "V", "Au", "Au", "Au", "Au", "Au", "Au"], "cartesian_positions_angstrom": [[-1.37, 8.225, -15.265], [2.66, 6.248, -15.246], [1.459, 3.782, -15.343], [-2.557, 5.771, -15.276], [1.302, 8.569, -14.584], [-1.26, 3.339, -14.557], [-2.727, 10.58, -14.502], [-5.247, 5.279, -14.474], [0.096, 6.059, -14.506], [-3.944, 8.053, -14.479], [0.843, 2.324, -13.009], [-0.74, 9.55, -12.938], [3.333, 7.76, -12.918], [-3.311, 4.195, -12.862], [-1.993, 7.048, -12.833], [2.006, 4.853, -12.832], [-2.09, 2.131, -12.372], [-6.06, 4.204, -12.145], [-0.729, 4.579, -12.047], [-4.549, 6.508, -11.902], [0.694, 7.229, -11.915], [-3.528, 9.449, -11.748], [-0.056, 1.451, -11.001], [-3.978, 2.88, -10.948], [-2.266, 6.017, -10.359], [2.302, 5.903, -10.331], [-5.874, 5.97, -9.831], [-2.152, 10.116, -9.814], [-2.041, 1.972, -9.586], [-1.976, 7.948, -8.667], [2.014, 4.064, -8.618], [1.988, 7.829, -8.53], [-1.998, 4.156, -8.528], [-6.023, 4.025, -8.328], [-3.978, 8.017, -7.183], [-0.03, 7.944, -7.133], [0.02, 4.062, -7.122], [3.941, 8.029, -7.02], [-3.954, 4.004, -7.014], [-4.0, 1.95, -5.691], [-4.005, 6.047, -5.678], [-4.007, 9.992, -5.684], [-0.014, 2.047, -5.681], [0.0, 6.008, -5.653], [2.005, 6.015, -4.253], [-2.005, 2.005, -4.253], [-2.005, 6.015, -4.253], [-2.005, 10.024, -4.253], [-6.015, 6.015, -4.253], [2.005, 8.019, -2.835], [-2.005, 4.01, -2.835], [-2.005, 8.019, -2.835], [-6.015, 4.01, -2.835], [2.005, 4.01, -2.835], [-4.01, 8.019, -1.418], [4.01, 8.019, -1.418], [0.0, 4.01, -1.418], [0.0, 8.019, -1.418], [-4.01, 4.01, -1.418], [-4.01, 10.024, 0.0], [0.0, 2.005, 0.0], [0.0, 6.015, 0.0], [-4.01, 2.005, 0.0], [-4.01, 6.015, 0.0], [-2.005, 6.015, 1.418], [-2.005, 10.024, 1.418], [-6.015, 6.015, 1.418], [2.005, 6.015, 1.418], [-2.005, 2.005, 1.418], [-2.005, 8.019, 2.835], [-6.015, 4.01, 2.835], [2.005, 4.01, 2.835], [2.005, 8.019, 2.835], [-2.005, 4.01, 2.835], [0.0, 4.01, 4.253], [0.0, 8.019, 4.253], [-4.01, 4.01, 4.253], [-4.01, 8.019, 4.253], [0.0, 0.0, 4.253], [0.002, 6.01, 5.658], [-4.015, 2.023, 5.707], [-3.953, 5.992, 5.683], [-4.034, 10.023, 5.655], [-0.046, 2.016, 5.668], [-6.017, 5.972, 6.996], [1.987, 6.034, 7.067], [-2.056, 10.052, 7.076], [-1.929, 6.0, 7.152], [-2.026, 2.08, 7.175], [-5.978, 7.967, 8.409], [2.002, 8.041, 8.509], [-2.051, 8.042, 8.51], [-6.065, 4.018, 8.496], [-1.915, 4.078, 8.76], [-4.024, 7.29, 9.752], [-0.041, 8.234, 9.847], [-0.066, 0.532, 9.93], [-4.104, 4.474, 9.978], [0.389, 3.272, 10.034], [-1.589, 4.122, 11.503], [-2.748, 1.659, 11.552], [0.068, 6.581, 11.647], [-4.083, 8.926, 11.685], [-6.526, 3.519, 11.714], [-5.109, 6.054, 11.772], [-0.075, 1.902, 12.137], [1.273, 4.232, 12.317], [-2.623, 6.435, 12.341], [2.718, 7.301, 12.344], [-1.327, 9.079, 12.379], [-3.934, 3.967, 12.5], [-1.913, 2.892, 13.962], [0.686, 8.091, 14.046], [-3.3, 10.143, 14.068], [-6.0, 4.923, 14.047], [-4.593, 7.608, 14.129], [-0.582, 5.581, 14.165], [-4.67, 2.409, 14.801], [-0.679, 0.434, 14.803], [2.094, 5.977, 14.744], [-3.315, 5.162, 14.914], [0.686, 3.163, 14.903], [-1.916, 7.972, 14.836], [0.086, 6.942, 16.452], [-3.94, 8.948, 16.441], [-2.571, 1.644, 16.507], [-6.58, 3.631, 16.521], [-1.322, 4.133, 16.54], [-5.337, 6.148, 16.529], [-3.921, 3.956, 17.252], [0.086, 1.947, 17.239], [-2.671, 6.461, 17.273], [1.34, 4.454, 17.264], [-1.302, 9.188, 17.334], [2.708, 7.186, 17.309], [-1.945, 2.929, 18.879], [-5.928, 4.938, 18.868], [-0.572, 5.642, 18.964], [-4.58, 7.653, 18.966], [0.683, 8.147, 18.97], [-3.319, 10.162, 18.959], [-1.904, 7.965, 19.687], [2.102, 5.97, 19.661], [-4.66, 2.447, 19.694], [-0.662, 0.468, 19.647], [-3.315, 5.186, 19.812], [0.685, 3.155, 19.779], [0.08, 6.92, 21.322], [-3.904, 8.966, 21.3]]}, "structure_relaxed_in_r2scan": {"lattice_angstrom": [[4.01, 8.019, 0.0], [-8.019, 4.01, 0.0], [0.013, -4.27, 36.5]], "species": ["V", "V", "Au", "Au", "Au", "Au", "Au", "Au", "V", "V", "V", "Au", "Au", "V", "Au", "Au", "V", "V", "Au", "Au", "Au", "Au", "As", "As", "Ga", "Ga", "Ga", "Ga", "Ga", "As", "As", "As", "As", "As", "Ga", "Ga", "Ga", "Ga", "Ga", "As", "As", "As", "As", "As", "Ga", "Ga", "Ga", "Ga", "Ga", "As", "As", "As", "As", "As", "Ga", "Ga", "Ga", "Ga", "Ga", "As", "As", "As", "As", "As", "Ga", "Ga", "Ga", "Ga", "Ga", "As", "As", "As", "As", "As", "Ga", "Ga", "Ga", "Ga", "Ga", "As", "As", "As", "As", "As", "Ga", "Ga", "Ga", "Ga", "Ga", "As", "As", "As", "As", "As", "Ga", "Ga", "Ga", "Ga", "Ga", "V", "Au", "Au", "Au", "Au", "V", "V", "Au", "Au", "Au", "Au", "V", "Au", "V", "V", "Au", "Au", "Au", "Au", "Au", "V", "Au", "Au", "V", "Au", "Au", "Au", "Au", "V", "V", "V", "V", "Au", "Au", "Au", "Au", "Au", "Au", "Au", "Au", "V", "V", "V", "V", "Au", "Au", "Au", "Au", "Au", "Au"], "cartesian_positions_angstrom": [[-1.348, 8.328, -15.205], [2.675, 6.364, -15.205], [1.453, 3.866, -15.28], [-2.587, 5.854, -15.228], [1.324, 8.673, -14.545], [-1.28, 3.44, -14.549], [-2.704, 10.658, -14.389], [-5.307, 5.344, -14.392], [0.098, 6.146, -14.477], [-3.974, 8.122, -14.451], [0.772, 2.488, -12.954], [-0.691, 9.533, -12.856], [3.306, 7.813, -12.862], [-3.332, 4.29, -12.795], [-2.038, 7.097, -12.832], [2.022, 4.909, -12.798], [-2.033, 2.241, -12.346], [-5.982, 4.16, -12.041], [-0.732, 4.659, -12.052], [-4.587, 6.548, -11.887], [0.669, 7.203, -11.915], [-3.484, 9.509, -11.773], [-0.053, 1.481, -10.98], [-3.966, 2.907, -10.907], [-2.285, 6.024, -10.39], [2.341, 5.872, -10.343], [-5.876, 6.004, -9.806], [-2.156, 10.095, -9.786], [-2.031, 1.985, -9.563], [-1.985, 7.925, -8.645], [2.011, 4.085, -8.57], [1.972, 7.819, -8.553], [-1.994, 4.172, -8.507], [-6.017, 4.036, -8.335], [-3.977, 8.016, -7.158], [-0.031, 7.944, -7.128], [0.016, 4.068, -7.098], [3.933, 8.027, -7.041], [-3.948, 4.008, -7.012], [-4.001, 1.953, -5.687], [-4.008, 6.045, -5.664], [-4.006, 10.0, -5.677], [-0.016, 2.04, -5.682], [0.0, 6.016, -5.639], [2.005, 6.015, -4.253], [-2.005, 2.005, -4.253], [-2.005, 6.015, -4.253], [-2.005, 10.024, -4.253], [-6.015, 6.015, -4.253], [2.005, 8.019, -2.835], [-2.005, 4.01, -2.835], [-2.005, 8.019, -2.835], [-6.015, 4.01, -2.835], [2.005, 4.01, -2.835], [-4.01, 8.019, -1.418], [4.01, 8.019, -1.418], [0.0, 4.01, -1.418], [0.0, 8.019, -1.418], [-4.01, 4.01, -1.418], [-4.01, 10.024, 0.0], [0.0, 2.005, 0.0], [0.0, 6.015, 0.0], [-4.01, 2.005, 0.0], [-4.01, 6.015, 0.0], [-2.005, 6.015, 1.418], [-2.005, 10.024, 1.418], [-6.015, 6.015, 1.418], [2.005, 6.015, 1.418], [-2.005, 2.005, 1.418], [-2.005, 8.019, 2.835], [-6.015, 4.01, 2.835], [2.005, 4.01, 2.835], [2.005, 8.019, 2.835], [-2.005, 4.01, 2.835], [0.0, 4.01, 4.253], [0.0, 8.019, 4.253], [-4.01, 4.01, 4.253], [-4.01, 8.019, 4.253], [0.0, 0.0, 4.253], [0.008, 6.01, 5.652], [-4.019, 2.023, 5.69], [-3.956, 5.996, 5.677], [-4.028, 10.024, 5.655], [-0.052, 2.014, 5.659], [-6.025, 5.955, 6.99], [1.991, 6.033, 7.07], [-2.046, 10.057, 7.075], [-1.931, 6.008, 7.138], [-2.033, 2.09, 7.155], [-5.986, 7.953, 8.377], [1.991, 8.056, 8.486], [-2.028, 8.044, 8.48], [-6.102, 4.014, 8.508], [-1.926, 4.083, 8.729], [-4.021, 7.377, 9.748], [-0.042, 8.292, 9.866], [-0.136, 0.51, 10.009], [-4.128, 4.544, 9.948], [0.487, 3.237, 10.105], [-1.678, 4.083, 11.34], [-2.703, 1.655, 11.576], [0.181, 6.714, 11.751], [-3.991, 8.932, 11.735], [-6.435, 3.582, 11.721], [-5.02, 6.153, 11.787], [-0.022, 1.924, 12.198], [1.293, 4.301, 12.341], [-2.513, 6.431, 12.337], [2.84, 7.327, 12.353], [-1.289, 9.108, 12.414], [-3.884, 3.99, 12.483], [-1.862, 2.951, 13.924], [0.767, 8.113, 14.072], [-3.221, 10.197, 14.084], [-5.926, 4.947, 14.053], [-4.542, 7.608, 14.104], [-0.541, 5.589, 14.179], [-4.618, 2.417, 14.806], [-0.618, 0.47, 14.794], [2.133, 5.985, 14.672], [-3.279, 5.151, 14.878], [0.719, 3.151, 14.859], [-1.91, 7.939, 14.853], [0.126, 6.941, 16.444], [-3.922, 8.948, 16.416], [-2.547, 1.619, 16.452], [-6.55, 3.606, 16.481], [-1.286, 4.134, 16.501], [-5.289, 6.17, 16.48], [-3.907, 3.909, 17.181], [0.104, 1.901, 17.17], [-2.64, 6.445, 17.231], [1.372, 4.448, 17.206], [-1.303, 9.142, 17.284], [2.737, 7.17, 17.241], [-1.939, 2.9, 18.804], [-5.881, 4.922, 18.793], [-0.561, 5.593, 18.888], [-4.563, 7.608, 18.882], [0.704, 8.117, 18.917], [-3.309, 10.148, 18.904], [-1.897, 7.888, 19.619], [2.102, 5.914, 19.56], [-4.655, 2.407, 19.619], [-0.626, 0.462, 19.554], [-3.29, 5.133, 19.718], [0.686, 3.1, 19.647], [0.071, 6.845, 21.261], [-3.913, 8.894, 21.221]]}}], "notes_on_the_results": {"notes": ["the chemical potentials given are in the middle of the range that the two crystals allow; the search could add or remove atoms at those, as if from a reservoir, and the interface energy includes what that gained; had the two crystals been their only source, with pure elements left over, the same cells would give about 0.9 J/m², or less if those elements reacted in turn", "the calculated gap is 0.2 to 0.4 eV narrower than the measured one"]}, "run_times": ["structure search with the learned potential PET-MAD, 4 runs (149 to 186 atoms): 556 to 859 s each on 16 vCPUs (AMD EPYC).", "r²SCAN relaxation in our DFT code, 3 runs (149 to 180 atoms): 435 to 1,346 s each on 16 vCPUs (AMD EPYC).", "r²SCAN single point in our DFT code (153 atoms): 610 s on 60 vCPUs (AMD EPYC).", "r²SCAN single point in our DFT code, 2 runs (149 to 180 atoms): 164 to 192 s each on 60 vCPUs (AMD EPYC).", "r²SCAN relaxation in our DFT code (186 atoms): 531 s on 60 vCPUs (AMD EPYC)."]}